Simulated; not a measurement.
{"formula": "Ti5ZnAl2", "space_group": "I4/mmm", "property": "relaxed structure and formation energy", "method": {"name": "r²SCAN", "program": "dft", "known_error": "On alloys and other crystals with few anions or none in our tests, it missed measured formation enthalpies by 0.05 eV per atom and volumes by 1.5% on average. Its competing phases and elements may have used any of our builds. Put on one zero, their energies agreed within 0.13 meV per atom in nine of ten, but about one magnetic run in fifty ended in another state."}, "notes": ["A learned potential took the relaxation's first steps, and DFT finished it. No distortion of lower symmetry was looked for, except any that an order of spins or orbitals brings, so the crystal may be unstable against one.", "The hull is built from a list of measured and predicted phases of these elements, in the same method. Most of those were relaxed by a learned potential and then loosely by DFT, which in a few left the potential's cell as it was.", "In our tests the cohesive energies of 22 transition metals missed by 0.4 eV per atom on average, and a compound carries its elements' errors in proportion.", "The states at the Fermi level are averaged over about 0.1 eV.", "A label such as Ti1 counts that element's sites, in the structure's order.", "The formation energy is relative to ω-Ti (lower in r²SCAN than its usual form), hcp Zn and fcc Al.", "Our list of phases has no other structure of this formula, so none was compared."], "caution": "Some of these results are doubtful; see the notes after them.", "values": {"formation_energy_eV_per_atom": -0.273, "energy_above_hull_meV_per_atom": 53, "cohesive_energy_eV_per_atom": 4.28, "band_gap_eV": 0.0, "states_at_fermi_level_per_eV_per_atom": 0.97, "unenhanced_sommerfeld_coefficient_mJ_per_K2_per_mol_of_atoms": 2.28, "density_g_per_cm3": 4.63, "volume_Å3_per_atom": 16.09, "magnetic_order": "ferrimagnetic", "kind_of_order_is_decided_in_this_method": false, "net_moment_μB_per_formula_unit": 0.8, "dimensions_of_bonding": 3, "is_polar": false, "nearest_neighbours_Å": {"Ti–Al": 2.81, "Ti–Zn": 2.83}, "neighbours": {"Ti1": "4 Zn at 2.83 Å and 8 Ti at 2.85 Å [cuboctahedron]", "Ti2": "4 Al (2 at 2.81 and 2 at 2.83 Å), 6 Ti (4 at 2.83 and 2 at 2.85 Å) and 2 Zn at 2.85 Å [cuboctahedron]", "Zn": "12 Ti (4 at 2.83 and 8 at 2.85 Å) [cuboctahedron]", "Al": "8 Ti (4 at 2.81 and 4 at 2.83 Å) and 4 Al at 2.83 Å [cuboctahedron]"}, "lowest_mixture_of_other_formulas": [{"formula": "Ti3Al", "space_group": "P6_3/mmc", "share_of_atoms": 0.5, "formation_energy_eV_per_atom": -0.296, "structure_is_from": "the Materials Project"}, {"formula": "Ti3ZnAl2", "space_group": "P4/mmm", "share_of_atoms": 0.3, "formation_energy_eV_per_atom": -0.388, "structure_is_from": "Alexandria"}, {"formula": "Ti4Zn3Al", "space_group": "Pmmm", "share_of_atoms": 0.2, "formation_energy_eV_per_atom": -0.311, "structure_is_from": "Alexandria"}], "energy_above_that_mixture_meV_per_atom": 53}, "structure": {"cell": {"a": 4.005, "c": 16.051}, "sites": [["Ti", "2a", 0, 0, 0], ["Ti", "8g", 0, 0.5, 0.1263], ["Zn", "2b", 0, 0, 0.5], ["Al", "4e", 0, 0, 0.2493]], "relaxed_in": "r²SCAN", "before_relaxation": {"source": "a calculated one from the Alexandria database", "space_group": "I4/mmm", "cell": {"a": 4.017, "c": 16.043}, "sites": [["Ti", "2a", 0, 0, 0], ["Ti", "8g", 0, 0.5, 0.1261], ["Zn", "2b", 0, 0, 0.5], ["Al", "4e", 0, 0, 0.2494]]}}, "notes_on_the_results": {"notes": ["The magnetic order is undecided, since the lowest states are too close to rank with confidence. DFT often gives a metal weak moments that the real one lacks, so this one's may not be real."]}, "run_times": {"relaxation_and_ground_state": ["The learned potential PET-MAD, first guess at the structure, which DFT may not use (8 atoms): 12 s on 4 vCPUs (AMD EPYC).", "r²SCAN single point (8 atoms, 64 k-points, spin-polarised): 85 s on 4 vCPUs (AMD EPYC).", "r²SCAN relaxation (8 atoms, 400 k-points, spin-polarised, 7 steps): 18 s on 16 vCPUs (AMD EPYC).", "r²SCAN single point, 14 runs (8 atoms): from 6 s (243 k-points, light settings) to 56 s (675 k-points, spin-polarised) on 4 vCPUs (AMD EPYC), summing to 6.0 min.", "r²SCAN single point, 6 runs (16 atoms, spin-polarised): from 9 s (196 k-points, light settings) to 64 s (392 k-points) on 16 vCPUs, summing to 2.4 min.", "r²SCAN single point with band energies (8 atoms, 784 k-points, bands at 157 k-points, spin-polarised): 23 s on 16 vCPUs (AMD EPYC).", "Together these used 79 vCPU-minutes."]}}